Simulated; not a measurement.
{"formula": "Rb3KBr4", "space_group": "Pm-3m", "property": "band gap", "method": {"name": "HSE06, without phonons or spin–orbit coupling, but for the values that name the coupling", "program": "dft"}, "notes": ["The change that spin–orbit coupling makes to the gap is from HSE06 made self-consistent with it."], "values": {"band_gap_eV": 5.54, "gap_type": "direct", "valence_top_at": "Γ", "conduction_bottom_at": "Γ", "least_direct_gap_eV": 5.54, "band_gap_with_spin_orbit_eV": 5.36, "least_direct_gap_with_spin_orbit_eV": 5.36}, "structure": {"cell": {"a": 6.781}, "sites": [["Rb", "3c", 0, 0.5, 0.5], ["K", "1a", 0, 0, 0], ["Br", "1b", 0.5, 0.5, 0.5], ["Br", "3d", 0.5, 0, 0]], "relaxed_in": "r²SCAN+rVV10", "starting_structure": "a calculated one from the Open Quantum Materials Database"}, "ground_state": {"method": "r²SCAN+rVV10", "program": "dft", "energy_above_hull_meV_per_atom": 9, "band_gap_eV": 4.88, "magnetic_order": "none"}, "notes_on_the_results": {"notes": ["The remaining notes are on the crystal's structure and ground state.", "The crystal's relaxation began in space group Pm with 8 atoms in the primitive cell, and ended within 0.03 Å of the higher symmetry of space group Pm-3m."], "on_the_method": {"known_error": "In our tests on ten ionic halides to which it gave 4 to 6 eV, HSE06 was 1.1 to 2.6 eV narrower than the measured band gap."}}, "run_times": {"this_property": ["HSE06 single point with band energies, 2 runs (8 atoms): 8 s (16 k-points, bands at 4 k-points) and 14 s (3×3×3 k-mesh, bands at 7 k-points) on 16 vCPUs (Intel Xeon).", "r²SCAN+SOC single point with band energies (8 atoms, 3×3×3 k-mesh, with a search for the band edges over many further k-points): 9 s on 16 vCPUs (Intel Xeon).", "HSE06+SOC single point (8 atoms, 16 k-points): 21 s on 16 vCPUs (AMD EPYC).", "r²SCAN single point, 2 runs (8 atoms): 10 s (36 k-points) and 21 s (128 k-points) on 4 vCPUs (Intel Xeon).", "r²SCAN single point with band energies (8 atoms, 36 k-points, bands at 84 k-points): 9 s on 16 vCPUs (Intel Xeon).", "r²SCAN single point with band energies (8 atoms, 36 k-points, bands at 5 k-points): 11 s on 4 vCPUs (Intel Xeon).", "Together these used 19 vCPU-minutes."]}}